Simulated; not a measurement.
{"material": "amorphous SiO₂/largely crystalline HfO₂ with an oxide layer of 75% Li and 25% Dy", "family": "dipole layers between amorphous silica and largely crystalline hafnia", "design": {"dopant": "Li", "codopant": "Dy", "share": 25}, "added_cations_1e14_per_cm2": {"Dy": 1.81, "Li": 5.44}, "method": "Learned potentials made this structure. NEP89 quenched the two films, and PET-MAD relaxed them, and then, with every mass set to 25 u, melted the middle of the stack at 5000 K, held it at 3200 K for 4.5 ps, cooled it to 1400 K in 9 ps and then to 100 K, and relaxed it. r²SCAN in our DFT code at 500 eV (PAW, Γ point, dipole correction) then relaxed it for up to 12 steps, towards 0.12 eV/Å. Atoms tagged 0 stayed where the potentials put them, and those tagged 2 moved as one body. The undoped stacks' and crystalline oxides' values were calculated beforehand in our DFT code, with the same PAW files. A threshold shift is the vacuum step of a blank, which is the same stack with a layer of HfO₂, less this stack's. The learned potential is poor for open 4f shells, so it melted Y in place of Dy, and only the DFT relaxation tells the two apart. There Dy is trivalent, with its 4f electrons held in the core, so their levels are left out of the gap.", "check_against_measurements": "This method missed its check: for six elements, differences between mean shifts were 0.32 V off, where 0.25 was allowed and predicting no change gives 0.44. That supports a large change's direction, and not its size. The other quantities are unchecked. Measured with Dy alone, in other stacks: about −0.25 V from a 1 nm cap, of which an unknown share reached the interface (Van Elshocht et al., Journal of Vacuum Science and Technology B 27, 209, 2009). No measured shift was compared for Li.", "limits": "There is no silicon channel, gate metal or fixed charge, and the layer was put at the interface by hand. The potentials have no explicit long-range electrostatics. PET-MAD's energies favour large dipoles more than r²SCAN's do, so it probably exaggerates differences between layers. The slab's free faces can set its gap. The melt's height is fixed by an assumed volume for each oxide, which the added thickness mostly repeats.", "note": "This is one small glass. Its step scatters from glass to glass by 0.6 to 1.2 V, depending on the layer, so only the mean of many is a prediction. A state's shares are as our DFT code divides it among the atoms, and another division would give other shares.", "caution": "Some of these results are doubtful; see the notes after them.", "zero_of_the_shifts": "The blank only adds HfO₂ to HfO₂, which should shift nothing, yet its vacuum step lies 0.26 ± 0.05 V from that of the stack with no layer, for an unknown cause. So the zero of these shifts is unsure by about that much, and those from the blank were mostly more negative than the measured ones.", "threshold_shift_of_all_cells_V": {"mean": -0.707, "standard_error": 0.075, "cells": 128, "mean_from_the_stack_with_no_layer": -0.443}, "r2SCAN": {"vacuum_step_hafnia_less_silica_eV": -1.689, "slab_gap_eV": 3.705, "highest_filled_state_shares": {"O": 0.92, "Si": 0.04, "Hf": 0.0, "Li": 0.04, "Dy": 0.0}, "lowest_empty_state_shares": {"O": 0.45, "Si": 0.0, "Hf": 0.55, "Li": 0.0, "Dy": 0.0}, "threshold_shift_V": 0.014, "largest_force_left_eV_per_angstrom": 0.034, "dopants": {"Dy": {"effective_coordination_number": 4.05, "oxygen_bond_angstrom": 2.197, "share_of_its_oxygens_on_Si": 0.62, "share_of_its_oxygens_on_Hf": 0.62}, "Li": {"effective_coordination_number": 3.1, "oxygen_bond_angstrom": 1.983, "share_of_its_oxygens_on_Si": 0.44, "share_of_its_oxygens_on_Hf": 0.83}}, "Si_O_Si_bridges": 38, "oxygens_on_one_Si": 20, "O_O_bonds": 0}, "structure_from_the_learned_potentials": {"cell_angstrom": [10.5, 10.5, 28.0], "elements": "O O O Si O O O Si Si Si O O O O Si O O O O O O O O O O Si Si O O O Si Si O Si O O Si O O O Si Si Si O Si O O Si O O O O O O O O Si O Si O O Si Si O Si O Si Si O Si O O O Hf O O Hf O O Hf O O O Hf O O Hf Hf Hf O O Hf Hf O O O Hf Hf O O O O O O O Hf O Hf Hf Hf O O O O O O O Hf O O Hf O O Hf O Hf O O O Hf Hf O Hf O O O O O O O O Hf Hf O Li O Li Dy O O Li O O Li Li Dy O Li", "tags": "10011101101011011000001010011010111000100000101001110010001011000011011122122111111212222111221121222212211112121222111122112111111121211222212111111111111111", "positions_angstrom": [[6.46, 8.611, 16.75], [8.244, 7.063, 5.182], [1.873, 1.411, 7.001], [0.718, 5.849, 13.563], [0.781, 7.349, 13.054], [2.301, 6.31, 10.204], [1.326, 9.439, 7.27], [7.158, 6.692, 10.768], [9.883, 2.675, 9.608], [7.905, 9.722, 8.477], [3.84, 5.669, 12.214], [9.821, 8.393, 6.46], [6.318, 9.018, 12.491], [10.072, 1.292, 12.587], [4.308, 3.884, 6.39], [5.054, 7.778, 14.462], [5.444, 3.756, 10.255], [9.495, 9.501, 8.807], [7.973, 9.884, 5.267], [5.726, 4.216, 5.667], [7.394, 2.097, 5.534], [3.8, 10.243, 7.495], [7.47, 0.592, 12.14], [7.485, 3.846, 7.584], [7.359, 5.844, 9.349], [7.238, 3.66, 5.971], [0.405, 1.994, 6.75], [0.686, 2.26, 10.479], [6.767, 5.735, 12.052], [1.698, 5.361, 7.737], [6.4, 10.145, 11.296], [2.68, 9.256, 8.118], [2.888, 3.865, 10.383], [0.897, 1.087, 17.889], [8.671, 1.864, 10.31], [7.784, 0.582, 7.596], [1.443, 4.853, 6.206], [3.001, 4.612, 5.696], [1.345, 4.881, 12.372], [8.394, 4.509, 5.192], [8.338, 4.94, 8.441], [3.43, 1.327, 7.391], [1.965, 6.646, 8.676], [0.536, 7.417, 8.733], [6.604, 9.501, 18.13], [4.382, 4.26, 7.994], [9.421, 4.228, 9.446], [0.031, 8.687, 7.863], [7.431, 8.528, 7.439], [2.697, 9.706, 9.686], [0.316, 9.987, 11.027], [7.297, 6.42, 14.819], [0.649, 3.451, 6.114], [0.347, 5.81, 5.403], [7.062, 9.812, 9.847], [4.195, 2.248, 6.303], [9.213, 5.822, 5.718], [9.158, 5.789, 7.345], [2.572, 5.157, 11.323], [9.852, 1.128, 5.87], [4.893, 0.205, 11.043], [0.784, 0.942, 11.458], [8.248, 0.815, 6.043], [3.086, 7.684, 8.057], [8.273, 8.459, 6.023], [10.147, 2.132, 8.146], [3.34, 10.134, 11.125], [4.154, 3.375, 9.448], [3.798, 1.894, 8.863], [8.614, 1.733, 11.925], [3.448, 8.806, 12.054], [5.681, 7.342, 10.553], [9.192, 1.015, 20.542], [5.268, 9.851, 21.243], [7.43, 3.047, 17.974], [3.994, 2.709, 22.441], [5.467, 6.172, 20.93], [8.817, 0.501, 16.666], [9.604, 7.835, 20.168], [5.69, 6.692, 16.098], [3.638, 7.124, 16.69], [1.798, 7.137, 18.756], [6.849, 1.269, 14.925], [2.888, 7.734, 22.187], [0.852, 0.775, 16.305], [1.1, 4.385, 20.748], [5.361, 2.639, 20.9], [7.822, 0.972, 22.078], [0.43, 6.381, 20.73], [8.022, 9.707, 18.876], [4.305, 2.142, 16.148], [10.277, 9.51, 16.119], [2.648, 4.388, 22.05], [3.449, 9.689, 22.636], [9.019, 3.893, 20.274], [7.36, 6.553, 19.966], [0.029, 2.583, 21.007], [4.152, 1.137, 17.792], [6.067, 8.12, 21.732], [6.916, 5.959, 22.428], [3.854, 4.292, 20.405], [6.382, 4.357, 20.523], [2.295, 1.722, 18.355], [8.782, 9.493, 22.041], [1.193, 8.33, 21.278], [4.802, 7.473, 12.441], [9.169, 9.359, 14.435], [8.272, 1.251, 18.363], [8.878, 5.792, 16.042], [8.043, 7.594, 21.602], [5.035, 4.745, 16.471], [9.19, 2.642, 22.56], [4.904, 2.749, 18.798], [1.517, 2.718, 22.612], [1.618, 6.143, 22.491], [1.172, 0.726, 21.072], [5.874, 3.892, 13.94], [1.5, 6.754, 16.723], [9.657, 5.062, 17.816], [5.492, 9.051, 19.22], [10.279, 9.822, 20.479], [3.921, 7.762, 20.529], [1.556, 8.583, 15.896], [4.005, 4.492, 18.26], [6.205, 0.029, 22.818], [6.13, 2.958, 15.651], [9.98, 7.418, 16.538], [6.237, 0.56, 17.728], [8.088, 3.87, 15.452], [3.673, 8.008, 18.525], [7.675, 4.714, 13.529], [0.36, 10.134, 18.528], [7.954, 4.285, 21.926], [4.876, 6.224, 18.804], [6.485, 0.91, 20.514], [7.294, 6.025, 17.272], [3.577, 9.728, 17.529], [6.715, 2.724, 22.408], [9.346, 6.018, 21.938], [3.871, 0.912, 20.564], [4.073, 6.0, 22.449], [7.891, 4.86, 18.788], [2.747, 1.108, 22.211], [2.242, 4.714, 17.424], [5.286, 4.286, 12.025], [1.5, 5.593, 14.996], [8.758, 1.883, 15.26], [9.825, 8.647, 12.302], [9.649, 5.48, 13.975], [8.275, 3.13, 12.578], [2.85, 4.277, 15.574], [2.386, 0.789, 11.814], [8.462, 7.518, 11.117], [3.358, 8.852, 15.713], [0.627, 3.91, 18.092], [6.976, 9.683, 14.62], [10.302, 2.174, 18.535], [5.5, 5.46, 9.188]]}, "structure_after_r2SCAN": {"cell_angstrom": [10.5, 10.5, 28.0], "elements": "O O O Si O O O Si Si Si O O O O Si O O O O O O O O O O Si Si O O O Si Si O Si O O Si O O O Si Si Si O Si O O Si O O O O O O O O Si O Si O O Si Si O Si O Si Si O Si O O O Hf O O Hf O O Hf O O O Hf O O Hf Hf Hf O O Hf Hf O O O Hf Hf O O O O O O O Hf O Hf Hf Hf O O O O O O O Hf O O Hf O O Hf O Hf O O O Hf Hf O Hf O O O O O O O O Hf Hf O Li O Li Dy O O Li O O Li Li Dy O Li", "tags": "10011101101011011000001010011010111000100000101001110010001011000011011122122111111212222111221121222212211112121222111122112111111121211222212111111111111111", "positions_angstrom": [[6.385, 8.335, 16.618], [8.244, 7.063, 5.182], [1.873, 1.411, 7.001], [0.592, 5.67, 13.416], [0.677, 7.18, 12.939], [2.299, 6.285, 10.194], [1.326, 9.439, 7.27], [7.084, 6.682, 10.702], [9.847, 2.636, 9.607], [7.905, 9.722, 8.477], [3.744, 5.577, 12.211], [9.821, 8.393, 6.46], [6.246, 8.915, 12.421], [10.005, 1.132, 12.553], [4.308, 3.884, 6.39], [4.992, 7.639, 14.36], [5.447, 3.753, 10.242], [9.495, 9.501, 8.807], [7.973, 9.884, 5.267], [5.726, 4.216, 5.667], [7.394, 2.097, 5.534], [3.8, 10.243, 7.495], [7.433, 0.487, 12.093], [7.485, 3.846, 7.584], [7.32, 5.835, 9.301], [7.238, 3.66, 5.971], [0.405, 1.994, 6.75], [0.63, 2.22, 10.516], [6.684, 5.745, 11.999], [1.698, 5.361, 7.737], [6.346, 10.072, 11.26], [2.68, 9.256, 8.118], [2.871, 3.818, 10.326], [0.788, 0.822, 17.709], [8.659, 1.728, 10.231], [7.784, 0.582, 7.596], [1.443, 4.853, 6.206], [3.001, 4.612, 5.696], [1.232, 4.738, 12.216], [8.394, 4.509, 5.192], [8.338, 4.94, 8.441], [3.43, 1.327, 7.391], [1.965, 6.646, 8.676], [0.536, 7.417, 8.733], [6.496, 9.228, 17.987], [4.382, 4.26, 7.994], [9.373, 4.194, 9.477], [0.031, 8.687, 7.863], [7.431, 8.528, 7.439], [2.686, 9.71, 9.678], [0.358, 9.905, 10.975], [7.214, 6.228, 14.696], [0.649, 3.451, 6.114], [0.347, 5.81, 5.403], [6.999, 9.77, 9.806], [4.195, 2.248, 6.303], [9.213, 5.822, 5.718], [9.158, 5.789, 7.345], [2.511, 5.084, 11.267], [9.852, 1.128, 5.87], [4.851, 0.17, 11.046], [0.76, 0.866, 11.442], [8.248, 0.815, 6.043], [3.086, 7.684, 8.057], [8.273, 8.459, 6.023], [10.147, 2.132, 8.146], [3.303, 10.1, 11.13], [4.168, 3.364, 9.427], [3.798, 1.894, 8.863], [8.579, 1.604, 11.843], [3.394, 8.754, 12.033], [5.584, 7.278, 10.45], [9.043, 0.736, 20.351], [5.12, 9.573, 21.052], [7.289, 2.77, 17.73], [3.846, 2.43, 22.25], [5.319, 5.893, 20.74], [8.695, 0.221, 16.498], [9.467, 7.562, 19.975], [5.599, 6.449, 15.952], [3.539, 6.866, 16.504], [1.697, 6.874, 18.558], [6.764, 1.068, 14.797], [2.739, 7.456, 21.996], [0.739, 0.528, 16.125], [0.951, 4.106, 20.557], [5.213, 2.36, 20.709], [7.673, 0.693, 21.888], [0.282, 6.102, 20.539], [7.914, 9.452, 18.729], [4.197, 1.927, 15.961], [10.2, 9.242, 15.981], [2.499, 4.109, 21.859], [3.3, 9.411, 22.445], [8.858, 3.59, 20.082], [7.229, 6.264, 19.787], [-0.119, 2.304, 20.816], [4.043, 0.883, 17.574], [5.918, 7.842, 21.541], [6.768, 5.681, 22.237], [3.705, 4.013, 20.214], [6.234, 4.079, 20.332], [2.188, 1.446, 18.17], [8.633, 9.214, 21.85], [1.045, 8.051, 21.087], [4.73, 7.379, 12.352], [9.076, 9.119, 14.311], [8.149, 0.991, 18.181], [8.782, 5.561, 15.897], [7.894, 7.315, 21.411], [4.947, 4.5, 16.314], [9.042, 2.363, 22.369], [4.778, 2.476, 18.614], [1.368, 2.439, 22.422], [1.47, 5.864, 22.3], [1.023, 0.447, 20.881], [5.795, 3.707, 13.778], [1.424, 6.512, 16.52], [9.52, 4.787, 17.672], [5.374, 8.764, 19.055], [10.13, 9.543, 20.288], [3.773, 7.483, 20.338], [1.472, 8.337, 15.685], [3.882, 4.22, 18.063], [6.057, -0.25, 22.627], [6.049, 2.755, 15.489], [9.908, 7.17, 16.412], [6.112, 0.27, 17.558], [8.002, 3.668, 15.277], [3.558, 7.749, 18.334], [7.565, 4.566, 13.371], [0.249, 9.865, 18.341], [7.805, 4.007, 21.735], [4.752, 5.951, 18.617], [6.336, 0.632, 20.323], [7.187, 5.775, 17.118], [3.493, 9.465, 17.324], [6.567, 2.446, 22.218], [9.198, 5.739, 21.747], [3.723, 0.634, 20.374], [3.924, 5.721, 22.258], [7.742, 4.574, 18.597], [2.598, 0.829, 22.02], [2.125, 4.432, 17.222], [5.137, 4.184, 12.0], [1.38, 5.339, 14.827], [8.666, 1.652, 15.088], [9.793, 8.568, 12.209], [9.537, 5.302, 13.828], [8.267, 3.034, 12.424], [2.657, 3.909, 15.392], [2.355, 0.752, 11.832], [8.379, 7.526, 11.026], [3.292, 8.593, 15.479], [0.502, 3.637, 17.879], [6.906, 9.463, 14.56], [10.186, 1.9, 18.356], [5.447, 5.498, 9.152]]}, "notes_on_the_results": {"known_limit": "Where our DFT code holds a lanthanide's 4f shell in the core, it uses pslibrary's PAW files with an added f projector. That projector was set by agreement with VASP, so a repeat in VASP isn't wholly independent. "}, "run_times": ["melt and quench of 2 cells with the learned potential PET-MAD, 64 runs (158 atoms): 2,567 to 4,824 s each on 4 vCPUs (AMD EPYC, Intel Xeon).", "r²SCAN relaxation in our DFT code, 128 runs (158 atoms): 110 to 700 s each on 16 vCPUs (AMD EPYC, Intel Xeon).", "HSE06 single point in our DFT code, 4 runs (158 atoms): 462 to 659 s each on 16 vCPUs (AMD EPYC)."]}